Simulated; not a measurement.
{"reaction": "[Ti(OH)₄(H₂O)₂] + C₂H₅NO₂ ⇌ [Ti(C₂H₄NO₂)(OH)₃(H₂O)] + 2 H₂O", "what": "Exchange of hydroxide, oxide or water for C₂H₅NO₂, to give Ti(IV) with 1 × glycinate, at a net charge of 0", "ligand": {"name": "glycinate", "as_a_neutral_molecule": "C₂H₅NO₂", "SMILES_without_its_movable_protons,_and_with_its_donors_numbered": "[NH2:1]CC([O-:2])=[O:3]"}, "about": "An equilibrium in water at 25 °C and infinite dilution, of the sort that decides what wet etches, cleans and polishes dissolve and keep in solution. A complex here has one central atom, and is given in its lowest form found, with whatever number of bound waters that has. Ions and ligands are crossed to fill series, so many of these species would really precipitate, polymerise or react further, or form too slowly to be seen, and none of that is considered.", "series": ["Exchange of hydroxide, oxide or water for C₂H₅NO₂, to give M(IV) with 1 × glycinate, at a net charge of 0", "Exchange of hydroxide, oxide or water for L, with a charge of 0, to give Ti(IV) with 1 × L, at a net charge of 0", "Exchange of hydroxide, oxide or water for C₂H₅NO₂, to give Ti(IV) with n × glycinate, at a net charge of 0", "Exchange of hydroxide, oxide or water for C₂H₅NO₂, to give Ti(IV) with 1 × glycinate, at a net charge of q"], "method": {"solvent": "There are two models of the water, both inside a continuum. The fuller one gives each solute 12 explicit outer waters, beyond any that are bound to its centre. The other has no outer waters. The continuum has no hydrogen bonds, and hydrates small or highly charged ions too weakly, so without outer waters a reaction that neutralises charge is often too favourable by many powers of ten.", "structures": "The learned potential OrbMol-v2, with a cheap continuum and corrections from DFT, searched the number of bound waters, the donors, the protons' places, the shape and the conformation. The lowest forms were then relaxed in B3LYP-D4 by PySCF, in C-PCM water with SMD's radii, with def2-SVP on H to F, def2-TZVP on heavier atoms (less the main groups' f functions), and diffuse functions on N, chalcogens and halogens. They were ranked by their free energy in ωB97M-V, the main method, less 8 kJ/mol for each bound water, which is our estimate of its gain from outer waters. The lowest was given outer waters, as were any close second and any likely form with one or two more bound waters, which may last only among outer ones. The lowest of those was then taken, by that method and the potential's vibrations, or by DFT's own where those were in doubt. It's used in every method. The model with no outer waters uses the form from which that cluster was begun, which needn't be its own lowest. Except under its clusters, a species is described below as it is with no outer waters.", "outer_waters": "The learned potential searched about 250 arrangements of the outer waters on that form, and B3LYP-D4 relaxed the whole of the likeliest cluster in which the solute keeps its protons and ligands. Its vibrations are from one-sided differences of DFT's forces, less the potential's estimate of their anharmonic error. A solute X has the chemical potential of X(H₂O)₁₂, less that of (H₂O)₁₂ at a twelfth of the liquid's concentration. One minimum so stands for the liquid's many arrangements. Bound waters may come off as it relaxes, which leaves more than 12 outer ones, and those further ones are subtracted at water's own chemical potential. The solute's conformation isn't searched again among the waters, so it may keep an inner hydrogen bond that they would really open. A free ligand, or an ion with only water's ligands, usually has the mean of two or three independent searches. Any CCSD(T) value with outer waters is ωB97M-V's, plus what CCSD(T) changes in the reaction without them, in which each proton is for this counted as H₃O⁺ less H₂O. There is none if a species has another form among the waters.", "free_energies": "All methods share the terms for nuclear motion: a rigid rotor with B3LYP-D4's unscaled harmonic vibrations, from differences of its forces, with Grimme's free-rotor entropy for modes under about 100 cm⁻¹. Small imaginary wavenumbers, which waters' nearly free turns often give, count as real. The terms include the spin's multiplicity and the symmetry number, which for a complex and its clusters is that of its donors on the nearest ideal polyhedron, halved if it's chiral and its ligand isn't. A linear complex has the whole molecule's, if that is larger. Other forms, conformers and orbital degeneracy aren't counted. Solutes are at 1 mol/L, and water is the pure liquid.", "stand_ins": "So it searched again, with a closed-shell element standing in for the centre, for the outer waters of [Ti(OH)₄(H₂O)₂], and for the outer waters of [Ti(C₂H₄NO₂)(OH)₃(H₂O)]. DFT relaxed both results with the real element, and the second was taken if it was clearly lower or a new form.", "energies": "Final energies are single points by PySCF, in the def2-TZVPD basis with density fitting, in SMD's continuum of water at 25 °C, with SMD18's radii for Br and I and at least 2 Å for each metal. Elements past Kr have def2's scalar-relativistic core potentials, and there is no other relativity, no spin–orbit coupling and no counterpoise correction. The second continuum is C-PCM, with 1.2 times the van der Waals radii (1.32 Å for H, and at least 2.4 Å for metals) and no surface tensions. The values in a vacuum are on the same structures. There most ions with two or more negative charges don't bind their last electrons, which only the basis holds in. CCSD(T) is a composite estimate of its basis limit in a vacuum, with ωB97M-V's solvation energy added: Hartree–Fock in quadruple zeta, MP2's correlation extrapolated from triple and quadruple zeta (both by PySCF), and Psi4's DLPNO-CCSD(T) less its local MP2 in triple zeta, with its normal cut-offs, but for a tight one on pairs and looser ones on triples. The bases are jun-cc-pV(n+d)Z for H, B to F and Al to Cl, cc-pwCVnZ for the d block, and aug-cc-pwCVnZ less its highest diffuse shell for the heavier p block, with core potentials from Cu on. The d block's outer cores and the heavier p block's d shells are correlated, and other cores are frozen. On 14 small reactions of ours, the local approximation was 0.014 eV (0.6% of their mean size) from canonical CCSD(T) on average, and at most 0.04 eV (3%), and bound every complex a little too weakly. The local approximation can err more for a metal's oxo ions than for other species. On seven such reactions it was within 0.04 eV of canonical CCSD(T) for four, and off by 1.0, 2.2 and 2.3 powers of ten for the rest, the last being for HMnO₄'s pKa with no outer waters, which it puts at −2.0 against the canonical −4.3 (about 50% off).", "water": "With outer waters, a water molecule's chemical potential is the step from (H₂O)₁₂ to (H₂O)₁₃, by the means of about 16 searches of each. Without them, it's that of one molecule in the continuum, at 55.34 mol/L.", "properties": "Charges, spins and Wiberg's bond orders are of ωB97M-V's orbitals in SMD, in intrinsic atomic orbitals that are built on the free atoms' Hartree–Fock orbitals. The frontier levels are that calculation's too, where the lowest empty one is often a diffuse state, and the dipole is about the centre of mass.", "tests": "Of 464 species that were searched again with twice the starts, 13 came out over 14 kJ/mol lower with outer waters, which is 2.5 powers of ten in a constant, and 13 as much higher. The largest fall was 25 kJ/mol. Of 925 searches of outer waters on ions that had several, 1 ended over 25 kJ/mol above their middle one, or the lower of two. Such a stray is left out, but wouldn't be noticed in a complex with a ligand, which nearly always has only one. In 189 reactions with no outer waters, ωB97M-V/def2-QZVPPD was 2.9 kJ/mol from the main method on average (4.2% of their free energies' mean size). In 189 reactions with no outer waters, ωB97M-V by Psi4 was 0.9 kJ/mol from the main method on average (1.3% of their free energies' mean size).", "runs": "The runs below include those on rival forms, whose warnings needn't apply to the forms that are used."}, "results": [{"model": "with 12 outer waters", "equation": "[Ti(OH)₄(H₂O)₂] + C₂H₅NO₂ ⇌ [Ti(C₂H₄NO₂)(OH)₃(H₂O)] + 2 H₂O", "known_error": "We found too few measured constants of this sort to check it. As a rough guide, this is the check of our binding constants. Against 553 binding constants that were measured, or follow from measured constants, ωB97M-V's values with 12 outer waters were 2.5 powers of ten off on average (50% of their mean size), with a mean error of +1.8.", "scatter": "Independent searches of one solute's outer waters scatter by about 6 kJ/mol, which here is a standard deviation of about 1.4 in the value.", "log₁₀ K of exchange": {"ωB97M-V": 7.4, "PBE0-D3(BJ)": 7.6, "r²SCAN-D4": 5.7, "CCSD(T)": 8.2}, "agreement": "The 4 methods agree in sign, and span 2.5, or 34% of ωB97M-V's value. They share the structures and the model of the water, whose errors aren't in that spread."}, {"model": "with no outer waters", "equation": "[Ti(OH)₄(H₂O)₂] + C₂H₅NO₂ ⇌ [Ti(C₂H₄NO₂)(OH)₃(H₂O)] + 2 H₂O", "known_error": "We found too few measured constants of this sort to check it. As a rough guide, this is the check of our binding constants. Against 553 binding constants that were measured, or follow from measured constants, ωB97M-V's values with no outer waters were 9.3 powers of ten off on average (185% of their mean size), with a mean error of +9.3.", "log₁₀ K of exchange": {"ωB97M-V": 8.9, "PBE0-D3(BJ)": 9.2, "r²SCAN-D4": 7.6, "LC-ωPBE-D3(BJ)": 9.8, "CCSD(T)": 9.7}, "agreement": "The 5 methods agree in sign, and span 2.2, or 25% of ωB97M-V's value. They share the structures and the model of the water, whose errors aren't in that spread.", "in_another_continuum": {"ωB97M-V in C-PCM": 11.4}}], "free_energy's_parts_kJ_per_mol": {"ωB97M-V energy in a vacuum": -160.5, "ωB97M-V SMD solvation": 121.8, "B3LYP-D4 nuclear motion, with spin and symmetry": -12.0, "total with no outer waters": -50.7, "ωB97M-V change to the model with outer waters": 8.7, "total with 12 outer waters": -42.0}, "species": [{"species": "[Ti(OH)₄(H₂O)₂]", "spin": "singlet", "coordination_number": 6, "shape": "distorted octahedral", "opposite_each_other": ["H₂O and OH", "H₂O and OH", "OH and OH"], "bonds_to_the_centre": [{"donor": "OH", "B3LYP-D4_lengths_Å": [1.843, 1.851, 1.873, 1.9], "ωB97M-V_bond_orders": [0.96, 0.92, 0.86, 0.77]}, {"donor": "H₂O", "B3LYP-D4_lengths_Å": [2.32, 2.424], "ωB97M-V_bond_orders": [0.22, 0.17]}], "ωB97M-V_charges_e": {"Ti": 1.49, "OH, on average": -0.43, "H₂O, on average": 0.12}, "most_positive_proton": {"on": "O", "ωB97M-V_charge_e": 0.427, "B3LYP-D4_bond_length_Å": 0.97}, "ωB97M-V_levels_eV": {"highest filled": -10.737, "lowest empty": 0.595}, "ωB97M-V_dipole_D": 10.85, "ωB97M-V_SMD_solvation_energy_kJ_per_mol": -156.3, "CCSD_T1_diagnostic": 0.0224, "B3LYP-D4_zero_point_energy_kJ_per_mol": 260.5, "symmetry_number": 2, "searched": {"relaxations by the learned potential": 264, "constitutions ranked by DFT": 17, "forms that DFT began to relax": 7}, "other_forms": [{"form": "[Ti(OH)₄]", "spin": "singlet", "shape": "tetrahedral", "donors": {"OH": 4}, "free_energy_above_it_with_no_outer_waters_kJ_per_mol": {"ωB97M-V": -23.2, "PBE0-D3(BJ)": -31.7, "r²SCAN-D4": -17.3, "LC-ωPBE-D3(BJ)": -33.4}}, {"form": "[Ti(OH)₄(H₂O)]", "spin": "singlet", "shape": "trigonal bipyramidal", "donors": {"OH": 4, "H₂O": 1}, "free_energy_above_it_with_no_outer_waters_kJ_per_mol": {"ωB97M-V": -15.1, "PBE0-D3(BJ)": -18.9, "r²SCAN-D4": -11.7, "LC-ωPBE-D3(BJ)": -19.8}}], "forms_compared_with_outer_waters": {"about": "Each is from its own search, and as DFT left it. Their free energies are by ωB97M-V and the learned potential's vibrations, and are unsure by about 10 kJ/mol. ", "forms": [{"form": "[Ti(OH)₄(H₂O)₂]", "spin": "singlet", "shape": "octahedral", "donors": {"OH": 4, "H₂O": 2}, "free_energy_kJ_per_mol": 0}, {"form": "[Ti(OH)₄(H₂O)]", "spin": "singlet", "shape": "trigonal bipyramidal", "donors": {"OH": 4, "H₂O": 1}, "free_energy_kJ_per_mol": 0}, {"form": "[Ti(OH)₄]", "spin": "singlet", "shape": "tetrahedral", "donors": {"OH": 4}, "free_energy_kJ_per_mol": 4}]}, "its_clusters_with_outer_waters": [{"hydrogen_bonds_given_to_the_outer_waters": 8, "hydrogen_bonds_taken_from_them": 6, "ωB97M-V_charge_on_them_e": 0.03, "B3LYP-D4_bonds_to_the_centre_Å": {"OH": [1.845, 1.846, 1.859, 1.969], "H₂O": [2.232, 2.536]}, "ωB97M-V_chemical_potential_less_that_with_no_outer_waters_kJ_per_mol": 7.1}, {"hydrogen_bonds_given_to_the_outer_waters": 6, "hydrogen_bonds_taken_from_them": 6, "ωB97M-V_charge_on_them_e": 0.01, "B3LYP-D4_bonds_to_the_centre_Å": {"OH": [1.823, 1.834, 1.872, 1.958], "H₂O": [2.372, 2.415]}, "ωB97M-V_chemical_potential_less_that_with_no_outer_waters_kJ_per_mol": -1.8}]}, {"species": "C₂H₅NO₂", "spin": "singlet", "the_ligands'_movable_protons_are_on": {"amine N": 1}, "most_positive_proton": {"on": "N", "ωB97M-V_charge_e": 0.39, "B3LYP-D4_bond_length_Å": 1.029}, "ωB97M-V_most_negative_donor's_charge_e": -0.76, "ωB97M-V_levels_eV": {"highest filled": -9.966, "lowest empty": 1.012}, "ωB97M-V_dipole_D": 15.44, "ωB97M-V_SMD_solvation_energy_kJ_per_mol": -195.6, "CCSD_T1_diagnostic": 0.016, "B3LYP-D4_zero_point_energy_kJ_per_mol": 213.5, "symmetry_number": 1, "searched": {"relaxations by the learned potential": 264, "constitutions ranked by DFT": 4, "forms that DFT began to relax": 11}, "its_clusters_with_outer_waters": [{"hydrogen_bonds_given_to_the_outer_waters": 3, "hydrogen_bonds_taken_from_them": 3, "ωB97M-V_charge_on_them_e": -0.06, "ωB97M-V_chemical_potential_less_that_with_no_outer_waters_kJ_per_mol": -8.4}, {"hydrogen_bonds_given_to_the_outer_waters": 2, "hydrogen_bonds_taken_from_them": 3, "ωB97M-V_charge_on_them_e": -0.11, "ωB97M-V_chemical_potential_less_that_with_no_outer_waters_kJ_per_mol": -5.4}, {"hydrogen_bonds_given_to_the_outer_waters": 3, "hydrogen_bonds_taken_from_them": 5, "ωB97M-V_charge_on_them_e": -0.12, "ωB97M-V_chemical_potential_less_that_with_no_outer_waters_kJ_per_mol": -6.4}]}, {"species": "[Ti(C₂H₄NO₂)(OH)₃(H₂O)]", "spin": "singlet", "coordination_number": 6, "shape": "distorted octahedral", "opposite_each_other": ["H₂O and OH", "OH and amine N of C₂H₄NO₂", "OH and carboxyl O of C₂H₄NO₂"], "bonds_to_the_centre": [{"donor": "carboxyl O of C₂H₄NO₂", "B3LYP-D4_lengths_Å": [2.026], "ωB97M-V_bond_orders": [0.48]}, {"donor": "amine N of C₂H₄NO₂", "B3LYP-D4_lengths_Å": [2.247], "ωB97M-V_bond_orders": [0.34]}, {"donor": "OH", "B3LYP-D4_lengths_Å": [1.835, 1.84, 1.852], "ωB97M-V_bond_orders": [0.98, 0.95, 0.93]}, {"donor": "H₂O", "B3LYP-D4_lengths_Å": [2.289], "ωB97M-V_bond_orders": [0.22]}], "ωB97M-V_charges_e": {"Ti": 1.47, "C₂H₄NO₂": -0.45, "H₂O": 0.14, "OH, on average": -0.38}, "most_positive_proton": {"on": "O", "ωB97M-V_charge_e": 0.431, "B3LYP-D4_bond_length_Å": 0.971}, "ωB97M-V_levels_eV": {"highest filled": -10.294, "lowest empty": 0.605}, "ωB97M-V_dipole_D": 12.83, "ωB97M-V_SMD_solvation_energy_kJ_per_mol": -168.6, "CCSD_T1_diagnostic": 0.022, "B3LYP-D4_zero_point_energy_kJ_per_mol": 348.5, "symmetry_number": 0.5, "searched": {"relaxations by the learned potential": 704, "constitutions ranked by DFT": 124, "forms that DFT began to relax": 21}, "other_forms": [{"form": "[Ti(C₂H₄NO₂)(OH)₃]", "spin": "singlet", "shape": "trigonal bipyramidal", "donors": {"amine N of C₂H₄NO₂": 1, "carboxyl O of C₂H₄NO₂": 1, "OH": 3}, "free_energy_above_it_with_no_outer_waters_kJ_per_mol": {"ωB97M-V": 10.5, "PBE0-D3(BJ)": 5.0, "r²SCAN-D4": 10.6, "LC-ωPBE-D3(BJ)": 5.7}}], "B3LYP-D4_harmonic_wavenumbers_cm⁻¹": "54 70 90 118 142 162 170 186 196 218 222 229 243 253 264 284 342 422 427 477 504 518 542 568 581 588 644 653 674 726 926 942 1069 1082 1162 1313 1336 1374 1423 1577 1582 1665 3074 3133 3490 3561 3753 3793 3801 3814 3831", "B3LYP-D4_atoms_Å": "Ti 0.000 0.000 0.000; N -0.133 -1.731 -1.426; C -1.528 -2.079 -1.728; C -2.435 -0.891 -1.435; O -1.886 0.053 -0.739; O -3.607 -0.871 -1.817; H 0.370 -2.536 -1.049; H 0.359 -1.451 -2.277; H -1.854 -2.900 -1.071; H -1.670 -2.407 -2.768; O 0.339 1.030 -2.016; O -0.480 -1.030 1.441; O -0.128 1.703 0.717; O 1.817 -0.285 -0.031; H 0.152 -1.629 1.869; H -0.398 1.590 -2.309; H -0.219 2.507 0.184; H 1.125 1.598 -2.040; H 2.341 -0.896 -0.570", "its_clusters_with_outer_waters": [{"hydrogen_bonds_given_to_the_outer_waters": 6, "hydrogen_bonds_taken_from_them": 5, "ωB97M-V_charge_on_them_e": 0.06, "B3LYP-D4_bonds_to_the_centre_Å": {"carboxyl O of C₂H₄NO₂": [2.061], "amine N of C₂H₄NO₂": [2.261], "OH": [1.816, 1.825, 1.876], "H₂O": [2.284]}, "ωB97M-V_chemical_potential_less_that_with_no_outer_waters_kJ_per_mol": -13.5}], "the_first_cluster's_B3LYP-D4_atoms_Å": "Ti 0.000 0.000 0.000; N -0.269 -2.016 -0.989; C -1.692 -2.338 -1.146; C -2.497 -1.052 -1.214; O -1.910 -0.003 -0.774; O -3.664 -1.048 -1.655; H 0.213 -2.747 -0.457; H 0.183 -1.995 -1.903; H -2.048 -2.889 -0.261; H -1.898 -2.959 -2.029; O 0.414 0.562 -2.175; O -0.488 -0.720 1.595; O -0.070 1.787 0.362; O 1.838 -0.372 0.051; H 0.008 -1.486 1.992; H -0.374 0.973 -2.611; H -0.153 2.517 -0.302; H 1.116 1.259 -2.238; H 2.263 -1.113 -0.449; O 1.686 -1.453 -3.596; H 2.131 -1.141 -4.398; H 1.239 -0.662 -3.213; O 3.784 1.416 -0.394; H 3.031 0.812 -0.147; H 4.003 1.910 0.411; O -0.193 3.733 -1.598; H 0.716 3.507 -1.889; H -0.764 3.235 -2.225; O 5.393 -0.684 -1.244; H 6.021 -0.941 -0.552; H 4.934 0.115 -0.890; O 2.266 2.572 -2.317; H 2.922 2.271 -1.638; H 2.759 2.672 -3.145; O 2.968 -0.682 2.542; H 3.886 -0.951 2.390; H 2.599 -0.519 1.639; O 3.149 -2.281 -1.416; H 2.721 -2.032 -2.270; H 4.010 -1.799 -1.385; O -4.189 1.476 -2.602; H -4.108 0.561 -2.237; H -4.804 1.400 -3.347; O -1.613 2.008 -3.301; H -1.575 2.185 -4.253; H -2.568 1.826 -3.095; O 1.760 -3.968 0.240; H 2.364 -3.449 -0.342; H 2.053 -4.889 0.177; O 1.061 -2.718 2.613; H 1.812 -2.095 2.742; H 1.316 -3.224 1.807; O -4.865 -3.333 -2.643; H -4.410 -2.526 -2.305; H -4.720 -3.313 -3.600"}], "run_times": ["a search by a learned potential (OrbMol-v2, with a cheap continuum), with single points by B3LYP-D4 in C-PCM water in PySCF, 6 runs (3 to 22 atoms): 18 to 675 s each on 8 vCPUs (AMD EPYC, Intel Xeon).", "relaxation of the likeliest forms by B3LYP-D4 in C-PCM water, in PySCF, 5 runs (15 to 22 atoms): 50 to 1,082 s each on 8 vCPUs (AMD EPYC, Intel Xeon).", "a search by a learned potential (OrbMol-v2, with a cheap continuum), with single points and forces by B3LYP-D4 in C-PCM water in PySCF, 3 runs (18 to 25 atoms): 146 to 828 s each on 8 vCPUs (AMD EPYC, Intel Xeon).", "relaxation of the likeliest forms by B3LYP-D4 in C-PCM water, in PySCF, 3 runs (3 to 10 atoms): 17 to 198 s each on 4 vCPUs (AMD EPYC).", "vibrations by B3LYP-D4 in C-PCM water, in PySCF, 4 runs (3 to 12 atoms): 5 to 366 s each on 4 vCPUs (AMD EPYC).", "def2-TZVPD single points in PySCF, in four functionals in SMD water, and in ωB97M-V also in C-PCM and a vacuum, 14 runs (3 to 22 atoms): 11 to 1,275 s each on 4 vCPUs (AMD EPYC, Intel Xeon).", "vibrations by B3LYP-D4 in C-PCM water, in PySCF, 3 runs (15 to 19 atoms): 216 to 718 s each on 16 vCPUs (AMD EPYC, Intel Xeon).", "a search for forms with more bound waters by a learned potential (OrbMol-v2, with a cheap continuum), with single points by B3LYP-D4 in C-PCM water in PySCF, 2 runs (18 to 22 atoms): 66 to 92 s each on 8 vCPUs (AMD EPYC, Intel Xeon).", "a search of outer waters by a learned potential (OrbMol-v2, with a cheap continuum), 12 runs (45 to 55 atoms): 400 to 1,175 s each on 32 vCPUs (AMD EPYC, Intel Xeon).", "relaxation with outer waters by B3LYP-D4 in C-PCM water, in PySCF, 21 runs (45 to 55 atoms): 357 to 1,334 s each on 16 vCPUs (AMD EPYC, Intel Xeon).", "a search of outer waters by a learned potential (OrbMol-v2, with a cheap continuum), with a closed-shell stand-in for the centre, 9 runs (45 to 55 atoms): 612 to 1,769 s each on 32 vCPUs (AMD EPYC, Intel Xeon).", "def2-TZVPD single points in PySCF, in three functionals in SMD water, 11 runs (45 to 51 atoms): 569 to 1,201 s each on 16 vCPUs (AMD EPYC).", "vibrations with outer waters by B3LYP-D4 in C-PCM water, in PySCF, 9 runs (46 to 55 atoms): 1,324 to 3,236 s each on 32 vCPUs (AMD EPYC, Intel Xeon).", "def2-TZVPD single points in PySCF, in three functionals in SMD water (55 atoms): 916 s on 32 vCPUs (AMD EPYC)."]}